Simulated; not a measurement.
{"formula": "BaU2O7", "space_group": "I4_1/amd", "property": "Bader charges", "method": {"name": "r²SCAN, with Bader's analysis of the density", "program": "our DFT code", "known_error": "In our tests on over 100 crystals, our DFT code's and VASP's mean charges of an element differed by 0.01 e in the median, and by about 0.3 e at most, in perchlorates, where our DFT code's match a calculation with all the electrons."}, "notes": ["Sites are numbered by element in the order of the structure's list, and are given only where an element's atoms differ by 0.05 e or more.", "A Bader charge is not an oxidation state: in a salt it's usually smaller, and in an alloy it also counts how the atoms share the space.", "Our own script averages the atoms' charges, and gives any maximum of the density on a bond between two like atoms of a non-metal or metalloid to those atoms.", "The values leave out spin–orbit coupling.", "The remaining notes are on the crystal's structure and ground state.", "Where empty 5f levels set the gap, that in r²SCAN can be far narrower than a hybrid functional's, and we haven't tested it against measurement.", "With spin–orbit coupling a gap in r²SCAN is usually too narrow, so it needn't be nearer the real one than the gap without."], "values": {"mean_charges_e": {"Ba": 1.73, "U": 2.97, "O": -1.1}, "charges_of_unlike_sites_e": {"O1": -1.23, "O2": -1.1, "O3": -1.06}, "mean_basin_volumes_Å3": {"Ba": 24.9, "U": 14.5, "O": 14.3}}, "structure": {"origin_choice": 2, "cell": {"a": 7.16, "c": 11.995}, "sites": [["Ba", "4a", 0, 0.75, 0.125], ["U", "8d", 0, 0, 0.5], ["O", "4b", 0, 0.25, 0.375], ["O", "8e", 0, 0.25, 0.1539], ["O", "16f", 0.2383, 0, 0]], "relaxed_in": "r²SCAN", "starting_structure": "a calculated one from the Materials Project"}, "ground_state": {"method": "r²SCAN", "program": "our DFT code", "energy_above_hull_meV_per_atom": 0, "magnetic_order": "none"}, "run_times": {"this_property": ["Our DFT code, r²SCAN single point with Bader charges (20 atoms, 128 k-points): 42 s on 4 vCPUs (AMD EPYC)."]}}